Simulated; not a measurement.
{"material": "amorphous In₂O₃", "defect": "interstitial Cu", "method": "These results are calculated by density functional theory, in the hybrid HSE06 unless a key names another functional. The film is modelled by 6 periodic cells, with no surface, which were chosen from 8 for a low energy and a wide gap. First the learned potential PET-MAD-S 1.6 quenched them from the melt at about 60 K/ps, with springs to keep hot anions from pairing. r²SCAN then aged each by keeping whichever of over 100 local disturbances lowered it, and r²SCAN+rVV10 relaxed it to zero stress. Plain r²SCAN then relaxed its atoms once more. Each site is a random hollow of a cell. The film only relaxes about the defect, and isn't melted or annealed with it, so an impurity that was there during growth may be bonded otherwise. The search can move the defect by a bond or more, and to another place at each charge. Our plane-wave PAW DFT code relaxed each charge at fixed volume and spin, first in r²SCAN (500 eV) from distorted starts and from the neighbouring charges' structures, and then in HSE06 (450 eV) from the best of those, at the k-point (¼, ¼, ¼), with Γ too for the band edges. Spin–orbit coupling and zero-point motion are left out. Charged cells have Kumagai and Oba's correction, and vertical levels that of Gake et al., both in our own code, with the film's dielectric constants from perturbation theory in r²SCAN, at Γ in one to three of its cells.", "known_error": "In our tests, mostly on vacancies, H and main-group guests in oxides and nitrides, a site's thermodynamic level in HSE06 moved by 0.05 eV in VASP at the same structures (root mean square), by 0.2 in a cell four times as large, and by 0.2 with 60% more starts, which moved a mean of six sites by 0.1. Most hardly moved, and a few by 1 eV or more. Those starts moved HSE06's vertical levels by 0.4 eV, and formation energies in both HSE06 and r²SCAN by 0.2, apart from two sites in Si₃N₄. Where we compared them, HSE06's gaps of such cells lay from about 1.5 eV under measured ones (SiO₂ and AlN) to about 1 over (Nb₂O₅), so whether a level near an edge is in a real film's gap isn't settled.", "check_against_measurements": "In HSE06, eleven vertical levels in amorphous oxides were 0.9 eV from measured absorption, photoemission and detrapping energies (root mean square), which misses our bar of 0.6, though an absorption also has the attraction that these leave out. The error in a change was 1.2 eV, against 2.1 for predicting none. HSE06's thermodynamic levels in two silicate glasses failed against redox potentials in melts: under 80% of pairs were in order, and changes were worse than predicting none. A melt compensates each charge and these cells don't, and the errors follow the defect's charge, by about 1 eV for each unit.", "definitions": "A level is the Fermi level at which two relaxed charges are equal in energy, whatever barrier lies between them. A vertical level keeps the atoms of its first charge, and has no attraction between electron and hole. Each method's edges are its own highest filled and lowest empty levels of the same cell with nothing added. They can be tail states, and they and the film's own traps can lie on the miscoordinated atoms that a fast quench leaves. U is the level at which a charge gains an electron less that at which it loses one. It is given only at sites where every carrier is on or beside the defect, and the spin on the Cu changes in both steps with no bond between anions made or broken, so its mean needn't be the difference of the mean levels. A carrier counts as spread if under about half of it lies in a sphere of 15 atoms' volume. So small a cell can't hold a shallow, hydrogen-like state. A state with no unpaired electron is spin-restricted. Each method has its own state of each charge, which is the lowest that it found, except that one with a spread carrier has to be 0.7 eV lower to count, and one with a carrier trapped elsewhere 0.5 eV. Charges that weren't tried can be lower, as the film itself can trap further carriers. A bond is any contact within 0.45 Å of the covalent radii's sum that no third atom bridges at over 80°. Formation energies have the Fermi level at the method's own valence edge, and exchange atoms with fcc Cu. They leave out what the glass itself gained, where undoing the defect shows a gain. If the Cu held all the change, its formal valence would be the charge.", "charges_tried": ["+3", "+2", "+1", "0", "−1"], "sites": 6, "levels": [{"charges": "+3/+2", "above_valence_edge_in_hse06_ev": {"mean": 0.57, "standard_deviation": 0.08, "sites": 6}, "below_conduction_edge_in_hse06_ev": {"mean": 1.55, "standard_deviation": 0.12, "sites": 6}, "above_valence_edge_by_site_in_hse06_ev": [0.62, 0.45, 0.67, 0.56, 0.53, 0.59], "above_valence_edge_in_r2scan_ev": {"mean": 0.27, "standard_deviation": 0.1, "sites": 6}}, {"charges": "+2/+1", "above_valence_edge_in_hse06_ev": {"mean": 2.11, "standard_deviation": 0.22, "sites": 6}, "below_conduction_edge_in_hse06_ev": {"mean": 0.01, "standard_deviation": 0.25, "sites": 6}, "above_valence_edge_by_site_in_hse06_ev": [1.71, 2.28, 2.08, 2.25, 2.29, 2.03], "above_valence_edge_in_r2scan_ev": {"mean": 1.26, "standard_deviation": 0.21, "sites": 6}, "notes_on_hse06": ["At 4 of the 6 sites it lies above the conduction edge, so charge +1 is at best metastable."]}, {"charges": "+1/0", "above_valence_edge_in_hse06_ev": null, "below_conduction_edge_in_hse06_ev": null, "above_valence_edge_by_site_in_hse06_ev": [null, null, null, null, null, null], "notes_on_hse06": ["At all 6 sites there is no value, as a carrier is spread over the cell at charge 0."]}, {"charges": "0/−1", "above_valence_edge_in_hse06_ev": null, "below_conduction_edge_in_hse06_ev": null, "above_valence_edge_by_site_in_hse06_ev": [null, null, null, null, null, null], "notes_on_hse06": ["At all 6 sites there is no value, as a carrier is spread over the cell at charge 0 and −1."]}], "vertical_levels": [{"from_charge": "+3", "to_charge": "+2", "above_valence_edge_in_hse06_ev": {"mean": 1.68, "standard_deviation": 0.1, "sites": 6}, "below_conduction_edge_in_hse06_ev": {"mean": 0.44, "standard_deviation": 0.17, "sites": 6}, "above_valence_edge_by_site_in_hse06_ev": [1.61, 1.56, 1.72, 1.83, 1.61, 1.72]}, {"from_charge": "+2", "to_charge": "+3", "above_valence_edge_in_hse06_ev": {"mean": -0.53, "standard_deviation": 0.15, "sites": 5}, "below_conduction_edge_in_hse06_ev": {"mean": 2.64, "standard_deviation": 0.13, "sites": 5}, "above_valence_edge_by_site_in_hse06_ev": [null, -0.64, -0.26, -0.58, -0.54, -0.63], "notes_on_hse06": ["At 1 of the 6 sites there is no value, as a carrier lay away from the defect, the orbital nearest the gap wasn't the defect's, the changed state wasn't found on it, or a calculation failed. The mean leaves such sites out.", "At 5 of the 6 sites it lies within the valence band."]}, {"from_charge": "+2", "to_charge": "+1", "above_valence_edge_in_hse06_ev": {"mean": 2.8, "sites": 1}, "below_conduction_edge_in_hse06_ev": {"mean": -0.6, "sites": 1}, "above_valence_edge_by_site_in_hse06_ev": [2.8, null, null, null, null, null], "notes_on_hse06": ["At 1 of the 6 sites it lies within the conduction band.", "At 5 of the 6 sites there is no value, as a carrier lay away from the defect, the orbital nearest the gap wasn't the defect's, the changed state wasn't found on it, or a calculation failed. The mean leaves such sites out."]}, {"from_charge": "+1", "to_charge": "+2", "above_valence_edge_in_hse06_ev": {"mean": 0.41, "standard_deviation": 0.48, "sites": 6}, "below_conduction_edge_in_hse06_ev": {"mean": 1.71, "standard_deviation": 0.47, "sites": 6}, "above_valence_edge_by_site_in_hse06_ev": [0.63, 0.84, 0.44, 0.9, -0.2, -0.12], "notes_on_hse06": ["At 2 of the 6 sites it lies within the valence band."]}], "u_by_charge_in_hse06_ev": {"+2": {"mean": 1.54, "standard_deviation": 0.28, "sites": 6}}, "states_in_hse06": [{"charge": "+3", "sites_by_where_its_carriers_lie": {"on or beside the defect": 6}, "sites_where_it_is_the_lowest_of_the_charges_tried_somewhere_in_the_gap": 6, "sites_by_unpaired_electrons": {"0": 6}, "bonds_of_the_added_Cu": {"O": {"mean_number": 4.0, "mean_length_angstrom": 1.83}}, "formation_energy_in_r2scan_ev": {"mean": -2.34, "standard_deviation": 0.68, "sites": 6}}, {"charge": "+2", "sites_by_where_its_carriers_lie": {"on or beside the defect": 6}, "sites_where_it_is_the_lowest_of_the_charges_tried_somewhere_in_the_gap": 6, "sites_by_unpaired_electrons": {"1": 6}, "sites_by_element_with_most_spin": {"Cu": 6}, "spin_on_the_added_Cu_where_the_state_has_unpaired_electrons": {"mean": 0.69, "standard_deviation": 0.03, "sites": 6}, "bonds_of_the_added_Cu": {"O": {"mean_number": 4.0, "mean_length_angstrom": 1.96}, "In": {"mean_number": 0.2, "mean_length_angstrom": 2.78}}, "formation_energy_in_r2scan_ev": {"mean": -2.06, "standard_deviation": 0.65, "sites": 6}}, {"charge": "+1", "sites_by_where_its_carriers_lie": {"on or beside the defect": 6}, "sites_where_it_is_the_lowest_of_the_charges_tried_somewhere_in_the_gap": 2, "sites_by_unpaired_electrons": {"0": 6}, "bonds_of_the_added_Cu": {"O": {"mean_number": 2.8, "mean_length_angstrom": 1.99}, "In": {"mean_number": 0.8, "mean_length_angstrom": 2.72}}, "formation_energy_in_r2scan_ev": {"mean": -0.8, "standard_deviation": 0.64, "sites": 6}}, {"charge": "0", "sites_by_where_its_carriers_lie": {"some spread over the cell": 6}, "sites_where_it_is_the_lowest_of_the_charges_tried_somewhere_in_the_gap": 0}, {"charge": "−1", "sites_by_where_its_carriers_lie": {"some spread over the cell": 6}, "sites_where_it_is_the_lowest_of_the_charges_tried_somewhere_in_the_gap": 0}], "film": {"cells": 6, "atoms_in_a_cell": {"In": 42, "O": 63}, "atoms_of_all_its_cells_by_number_of_bonds_in_r2scan": {"In": {"4": 3, "5": 90, "6": 153, "7": 6}, "O": {"3": 90, "4": 288}}, "density_in_r2scan_rvv10_g_per_cm3": 7.04, "static_dielectric_constant_in_r2scan": 15.31, "electronic_dielectric_constant_in_r2scan": 4.63, "gap_in_hse06_ev": 2.12, "gap_in_r2scan_ev": 1.12, "cells_found_to_trap_one_hole_stably_with_nothing_added_in_hse06": "6 of 6", "level_of_that_hole_above_valence_edge_in_hse06_ev": {"mean": 0.68, "standard_deviation": 0.09, "sites": 6}, "cells_found_to_trap_one_electron_stably_with_nothing_added_in_hse06": "0 of 6"}, "run_times": ["a batch of r²SCAN relaxations in our DFT code, 192 runs (105 to 106 atoms): 16 to 886 s each on 16 vCPUs (AMD EPYC, Intel Xeon).", "a batch of r²SCAN single points in our DFT code, 6 runs (105 atoms): 11 to 14 s each on 16 vCPUs (AMD EPYC).", "a batch of HSE06 relaxations in our DFT code, 49 runs (105 to 106 atoms): 82 to 1,377 s each on 16 vCPUs (AMD EPYC, Intel Xeon).", "a batch of HSE06 single points in our DFT code, 12 runs (105 to 106 atoms): 35 to 947 s each on 16 vCPUs (AMD EPYC)."]}